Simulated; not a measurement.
{"formula": "C8H14K2O12", "space_group": "P2_1/c", "property": "relaxed structure and formation energy", "method": {"name": "r²SCAN+rVV10", "program": "dft", "known_error": "On molecular and organic crystals with hydrogen in our tests, none with a Hubbard U, it put 14 formation energies 0.1 eV per atom below their measured enthalpies, and made volumes 5% too small, on average. Its competing phases and elements may have used any of our builds. Put on one zero, their energies agreed within 0.13 meV per atom in nine of ten, but about one magnetic run in fifty ended in another state."}, "notes": ["A learned potential took the relaxation's first steps, and DFT finished it. No distortion of lower symmetry was looked for, except any that an order of spins or orbitals brings, so the crystal may be unstable against one.", "The hull is built from a list of measured and predicted phases of these elements, in the same method. Most of those were relaxed by a learned potential and then loosely by DFT, which in a few left the potential's cell as it was.", "The formation energy leaves out zero-point energy, which matters with so much hydrogen.", "An organic compound can lie far above the hull and still keep, since its bonds change only over high barriers.", "The groups are judged by their atoms' distances, and leave out bonds to metals.", "A label such as H1 counts that element's sites, in the structure's order.", "The formation energy is relative to bcc K, H₂ molecules, graphite and O₂ molecules.", "Another structure of this formula may hold other molecules, as an isomer does, and then isn't a form of the same compound.", "The gap in r²SCAN+rVV10 is typically 20 to 30% too narrow, by our tests."], "structure": {"cell": {"a": 8.301, "b": 13.498, "c": 6.303, "beta": 103.44}, "sites": [["K", "4e", 0.0398, 0.1494, 0.3837], ["H", "4e", 0.0261, 0.0823, 0.8543], ["H", "4e", 0.1539, 0.5612, 0.7764], ["H", "4e", 0.2497, 0.6886, 0.582], ["H", "4e", 0.2608, 0.7251, 0.9285], ["H", "4e", 0.265, 0.5156, 0.4862], ["H", "4e", 0.4141, 0.2287, 0.524], ["H", "4e", 0.4153, 0.5577, 0.2205], ["C", "4e", 0.3275, 0.137, 0.0096], ["C", "4e", 0.3742, 0.0303, 0.9966], ["C", "4e", 0.4749, 0.0034, 0.8231], ["C", "4e", 0.4988, 0.5867, 0.8255], ["O", "4e", 0.0384, 0.5433, 0.7658], ["O", "4e", 0.182, 0.7287, 0.4672], ["O", "4e", 0.1866, 0.1647, 0.013], ["O", "4e", 0.3545, 0.6158, 0.8238], ["O", "4e", 0.3714, 0.1234, 0.5545], ["O", "4e", 0.4513, 0.198, 0.0192]], "relaxed_in": "r²SCAN+rVV10", "before_relaxation": {"source": "a measured one from the Crystallography Open Database", "space_group": "P2_1/c", "cell": {"a": 8.4, "b": 13.738, "c": 6.43, "beta": 104.28}, "sites": [["K", "4e", 0.0478, 0.1509, 0.3895], ["H", "4e", 0.017, 0.0735, 0.8335], ["H", "4e", 0.1406, 0.5577, 0.7787], ["H", "4e", 0.2437, 0.6938, 0.557], ["H", "4e", 0.2525, 0.7274, 0.9306], ["H", "4e", 0.2807, 0.5128, 0.4816], ["H", "4e", 0.4202, 0.2376, 0.5329], ["H", "4e", 0.4244, 0.5492, 0.2356], ["C", "4e", 0.3304, 0.1355, 0.0129], ["C", "4e", 0.376, 0.0301, 0.9959], ["C", "4e", 0.4753, 0.0056, 0.8253], ["C", "4e", 0.496, 0.5896, 0.8144], ["O", "4e", 0.0395, 0.5398, 0.7723], ["O", "4e", 0.1754, 0.7329, 0.4586], ["O", "4e", 0.1897, 0.162, 0.0063], ["O", "4e", 0.352, 0.6154, 0.8114], ["O", "4e", 0.3764, 0.1294, 0.5717], ["O", "4e", 0.4552, 0.1946, 0.0371]]}}, "values": {"formation_energy_eV_per_atom": -0.988, "energy_above_hull_meV_per_atom": 100, "cohesive_energy_eV_per_atom": 4.61, "band_gap_eV": 4.85, "gap_is_direct": false, "least_direct_gap_eV": 4.9, "density_g_per_cm3": 1.84, "volume_Å3_per_atom": 9.54, "magnetic_order": "none", "covalent_groups_of_non_metals_per_formula_unit": {"H2O": 4, "C8H6O8": 1}, "dimensions_of_bonding": 3, "is_polar": false, "nearest_neighbours_Å": {"H–O": 0.97, "H–C": 1.09, "C–O": 1.23, "K–O": 2.7}, "neighbours": {"K": "7 O at 2.70 to 2.88 Å", "H1, H2, H3 and H4": "1 O at 0.97 to 0.98 Å, facing 1 O at 1.78 to 1.86 Å (O–H···O 161 to 171°)", "H5 and H7": "1 C at 1.09 Å", "H6": "1 O at 1.04 Å, facing 1 O at 1.49 Å (O–H···O 174°)", "C1 and C4": "2 O at 1.23 to 1.31 Å (123 to 124° apart) and 1 C at 1.50 to 1.51 Å", "C2 and C3": "1 H at 1.09 Å and 3 C at 1.50 to 1.57 Å", "O1 and O2": "2 H at 0.97 to 0.98 Å (104 to 106° apart) and 2 K at 2.70 to 2.83 Å (K–O–K 97 to 105°)", "O3": "1 C at 1.23 Å and 2 K at 2.83 and 2.88 Å", "O4": "1 C at 1.26 Å", "O5": "1 C at 1.26 Å and 1 K at 2.74 Å", "O6": "1 H at 1.04 Å and 1 C at 1.31 Å"}, "lowest_mixture_of_other_formulas": [{"formula": "H2O", "space_group": "R-3", "share_of_atoms": 0.5, "formation_energy_eV_per_atom": -1.067, "structure_is_from": "the Materials Project"}, {"formula": "KHCO3", "space_group": "P-1", "share_of_atoms": 0.333, "formation_energy_eV_per_atom": -1.664, "structure_is_from": "the Materials Project"}, {"formula": "C", "share_of_atoms": 0.167}], "energy_above_that_mixture_meV_per_atom": 100}, "measured": ["Measured at 150 K: a = 8.400 Å, b = 13.738 Å, c = 6.430 Å and β = 104.28° (CrystEngComm, 2014; COD 7214022). The relaxed volume is 4.5% smaller. In the measured cell, the relaxed fractional coordinates put every atom within 0.19 Å of its measured place."], "notes_on_the_results": {"notes": ["Another structure of this formula, in space group Cc, lies 3 meV per atom above the crystal, which counts as a tie, and has nearly the same volume.", "No moments survive from a start with parallel spins.", "The band gap is indirect, from the zone-boundary point k = (0.5, 0, 0) to a point near k = (0.2, 0, −0.47). The least direct gap lies at the zone-boundary point k = (0.5, 0, 0). Here k is in the reciprocal axes of the conventional cell."]}, "run_times": {"relaxation_and_ground_state": ["The learned potential PET-MAD, first guess at the structure, which DFT may not use (72 atoms): 36 s on 4 vCPUs (AMD EPYC).", "r²SCAN+rVV10 single point, 2 runs (72 atoms): 18 s (20 k-points, spin-polarised) and 21 s (60 k-points) on 16 vCPUs (AMD EPYC).", "r²SCAN+rVV10 relaxation (72 atoms, 20 k-points, 10 steps): 32 s on 16 vCPUs (AMD EPYC).", "r²SCAN+rVV10 single point with band energies, 2 runs (72 atoms, 20 k-points): 22 s (bands at 36 k-points) and 32 s (bands at 82 k-points) on 16 vCPUs (AMD EPYC).", "Together these used 36 vCPU-minutes."]}}